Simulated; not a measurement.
{"formula": "HgCdTe2", "space_group": "I-42d", "property": "quasiparticle band gap", "method": {"name": "G₀W₀ from r²SCAN, without phonons or spin–orbit coupling, but for the values that name the coupling", "program": "dft", "known_error": "In our tests on 16 semiconductors with heavy atoms, none an oxide, G₀W₀ from r²SCAN missed the measured band gap by 0.2 eV on average without spin–orbit coupling, and by 0.13 with it."}, "notes": ["For the gap with spin–orbit coupling, each band edge is moved as the coupling moves it in r²SCAN.", "The DFT code gives the quasiparticle levels, and our own scripts extrapolate them in plane waves and k-points and interpolate them onto a denser mesh of k-points.", "The remaining notes are on the crystal's structure and ground state.", "The ground state's two gaps alone don't show whether spin–orbit coupling has inverted the bands."], "values": {"band_gap_eV": 0.73, "gap_type": "direct", "valence_top_at": "Γ", "conduction_bottom_at": "Γ", "least_direct_gap_eV": 0.73, "numerical_error_eV": 0.06, "quasiparticle_weight_at_valence_top": 0.72, "quasiparticle_weight_at_conduction_bottom": 0.75, "gap_between_the_same_states_in_r²SCAN_eV": 0.38, "gap_between_the_same_states_with_bare_exchange_eV": 5.1, "band_gap_with_spin_orbit_eV": 0.48, "least_direct_gap_with_spin_orbit_eV": 0.48}, "structure": {"cell": {"a": 6.517, "c": 13.057}, "sites": [["Hg", "4a", 0, 0, 0], ["Cd", "4b", 0, 0, 0.5], ["Te", "8d", 0.251, 0.25, 0.125]], "relaxed_in": "r²SCAN+rVV10", "starting_structure": "a calculated one from the Open Quantum Materials Database"}, "ground_state": {"method": "r²SCAN+rVV10", "program": "dft", "energy_above_hull_meV_per_atom": 5, "band_gap_eV": 0.34, "band_gap_with_spin_orbit_eV": 0.09, "magnetic_order": "none"}, "notes_on_the_results": {"notes": ["G₀W₀ starts from r²SCAN without rVV10, whose gap on this structure is 0.38 eV.", "On 75 k-points, with the screening and the empty bands cut off at 100 eV, G₀W₀'s gap is an unconverged 0.66 eV. Extrapolating the mesh, from 27 and 75 points, changes that by +0.04 eV. Extrapolating the basis, by runs with harder PAW files and cutoffs of up to 260 eV on a coarser mesh, and by a remainder that is fitted to higher cutoffs in small cells, changes it by +0.03 eV. The numerical error is about ±0.06 eV, mostly from the basis.", "With the coupling, r²SCAN's least direct gap is 0.12 eV. Its bands are taken not to be inverted, since the states on the gap's two sides don't exchange their weights on the elements."]}, "run_times": {"this_property": ["G₀W₀@r²SCAN quasiparticle energies with their ground state, 3 runs (8 atoms): from 14 s (3×3×3 k-mesh, 702 bands, 100 eV screening cutoff) to 1.9 min (75 k-points, 702 bands, 100 eV screening cutoff) on 16 vCPUs, summing to 2.8 min.", "G₀W₀@r²SCAN quasiparticle energies with their ground state, 3 runs (8 atoms, 4 k-points): from 20 s (702 bands, 100 eV screening cutoff) to 82 s (1,407 bands, 165 eV screening cutoff) on 4 vCPUs (Intel Xeon), summing to 2.4 min.", "r²SCAN+rVV10 single point with band energies, 2 runs (8 atoms, 75 k-points): 13 s (bands at 1 k-point) and 20 s (bands at 15 k-points) on 4 vCPUs (Intel Xeon).", "r²SCAN single point, 2 runs (8 atoms): 7 s (32 k-points) and 12 s (147 k-points) on 4 vCPUs (AMD EPYC).", "r²SCAN single point with band energies, 3 runs (8 atoms, 75 k-points): from 9 s (bands at 3 k-points) to 23 s (bands at 61 k-points) on 4 vCPUs (AMD EPYC), summing to 42 s.", "r²SCAN+SOC single point with band energies, 2 runs (8 atoms, 75 k-points): 15 s (bands at 6 k-points) and 58 s (with a search for the band edges over many further k-points) on 16 vCPUs.", "r²SCAN single point with band energies, 2 runs (8 atoms, 75 k-points): 13 s (bands at 1 k-point) and 14 s (bands at 6 k-points) on 4 vCPUs (Intel Xeon).", "Together these used 81 vCPU-minutes."]}}